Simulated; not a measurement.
{"formula": "Pb2ZrTiO6", "space_group": "R3m", "property": "core-level shift in X-ray photoemission", "of": {"line": "O 1s", "reference": "IrO₂, in space group 136"}, "method": {"name": "r²SCAN without spin–orbit coupling, with a core electron taken out of one atom in a supercell of 80 atoms, and the valence electrons relaxed (ΔSCF). Our own script subtracts the reference crystal's result", "program": "VASP 6.6.1, with our DFT code and pydefect 0.10.1 for a charged supercell's images", "known_error": "In our tests on 16 lines of oxides with a gap, 11 shifts were 0.4 to 1.5 eV above the measured ones, by 1.1 on average, and the others, which were Ti's and those of the narrow-gap Bi₂O₂Se, were up to 0.8 below them."}, "notes": ["The hole leaves the supercell charged. The screening part includes a correction of +0.33 eV for its periodic images, with the electrons' permittivity of 5.8 to 6.3 that our DFT code gives in r²SCAN.", "Counted from the valence band's top, as the known error's measurements of such crystals are too, a shift tells as much of that top as of the atom's charge. Counted from the Fermi level, as most spectra are, the line would lie higher by up to that top's real distance from the conduction band. The top is r²SCAN's, whose error differs between kinds of state, so a small shift between two crystals with unlike tops may be the functional's.", "The sites of O are numbered as the structure lists them, and a value without a site is the mean over its atoms.", "A positive shift is a higher binding energy than the reference's. The initial-state part is from the level's depth in the ground state, and the screening part is positive where the hole is screened less well than in the reference. Satellites, vibrations and surfaces are left out.", "The level's depth is from the crystal's own cell, and the screening part from two runs of the supercell with the same settings, with the hole and without. There the hole's atom is a species of its own, and the others may have softer PAW files.", "The reference was calculated at its measured structure.", "The remaining notes are on the crystal's structure and ground state.", "In a wide-gap oxide of Ti, V, Nb, Ta, Mo or W, the gap in r²SCAN is typically 0 to 15% below the measured edge of absorption, by our tests."], "caution": "The crystal's structure or ground state is in some doubt; see the notes after the results.", "structure": {"cell": {"a": 5.735, "c": 14.245}, "sites": [["Pb", "3a", 0, 0, 0], ["Pb", "3a", 0, 0, 0.4975], ["Zr", "3a", 0, 0, 0.7296], ["Ti", "3a", 0, 0, 0.2297], ["O", "9b", 0.1667, 0.8333, 0.2936], ["O", "9b", 0.1768, 0.8232, 0.7987]], "relaxed_in": "r²SCAN", "starting_structure": "a calculated one from the Materials Project"}, "values": {"binding_energy_from_the_valence_band_top_eV": 527.84, "binding_energy_shift_eV": -2.16, "initial_state_part_eV": -3.1, "screening_part_eV": 0.94, "binding_energy_from_the_valence_band_top_by_site_eV": {"O1": 527.9, "O2": 527.78}, "binding_energy_shift_by_site_eV": {"O1": -2.1, "O2": -2.22}, "initial_state_part_by_site_eV": {"O1": -3.01, "O2": -3.18}, "screening_part_by_site_eV": {"O1": 0.91, "O2": 0.97}, "counted_from": "the valence band's top", "reference_counted_from": "the Fermi level"}, "ground_state": {"method": "r²SCAN", "program": "our DFT code", "energy_above_hull_meV_per_atom": 31, "magnetic_order": "none"}, "notes_on_the_results": {"notes": ["The remaining notes are on the crystal's structure and ground state.", "Another structure of this formula, one from the Materials Project in space group P4mm, lies 10 meV per atom below the crystal."]}, "run_times": {"this_property": ["Our DFT code, r²SCAN DFPT permittivity and Born charges with their ground state (10 atoms, 4×4×4 k-mesh, further k-points of its own for the field's response): 21 s on 4 vCPUs (AMD EPYC).", "pydefect, image-charge correction: 2 s on 4 vCPUs (AMD EPYC).", "Its runs, timed or not, include those on its reference."]}}